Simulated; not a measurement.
{"title": "H• breaking the Si–O back bond of (*NH)₂(*O)SiF, from the Si side, on α-cristobalite SiO₂(101) with 4.9 single silanols per nm²", "sort": "a radical's attack on a back bond", "process": "chemical etching, by neutral molecules or atoms in a vacuum, with no ions, light or solvent", "equation": "(*NH)₂(*O)SiF + H(g) → (*NH)₂SiHF + *O•", "notation": "A star marks an atom that is bound to the rest of the solid, a dot a dangling bond, and (g) one molecule or atom in the gas.", "surface": "α-cristobalite SiO₂(101) with 4.9 single silanols per nm². NH took the place of two of the O atoms that bind the reacting atom to the solid. On the reacting Si atom, F took the place of OH.", "molecules": ["H, hydrogen atom"], "series": [{"series": "A radical breaks one of a surface atom's bonds (the etchant: H; the surface: α-cristobalite SiO₂(101) with 4.9 single silanols per nm²; the site: 1; the atom's end groups: F; the atom's bonds to the solid: 3; the atom that the radical attacks: the reacting one; the atom's replaced neighbours: 2 NH; the kind of bond: one to the solid)", "what_changes": "the bond", "here": "to *O (a back bond)"}, {"series": "A radical breaks one of a surface atom's bonds (the etchant: H; the surface: α-cristobalite SiO₂(101) with 4.9 single silanols per nm²; the site: 1; the bond: to *O (a back bond); the atom's end groups: F; the atom's bonds to the solid: 3; the atom's replaced neighbours: 2 NH)", "what_changes": "the atom that the radical attacks", "here": "the reacting one"}, {"series": "A radical breaks one of a surface atom's bonds (the etchant: H; the surface: α-cristobalite SiO₂(101) with 4.9 single silanols per nm²; the site: 1; the atom's end groups: F; the atom's bonds to the solid: 3; the atom that the radical attacks: the reacting one; the kind of bond: one to the solid)", "what_changes": "the atom's replaced neighbours, and where an atom has unlike bonds the one that breaks", "here": "2 NH, bond to *O (a back bond)"}], "method": {"slab": "The slab was cut from the bulk crystal, with two sheets of tetrahedra. Its lowest layers are held at the bulk's places, and their cut bonds are capped with H. Its top was annealed with the learned potential PET-MAD-S 1.6, and r²SCAN+rVV10 then chose among several forms. For this record DFT relaxed all but the 40 held atoms of the slab's 113 (Si₃₂N₂H₁₇O₆₁F), in a periodic cell of 12.86 by 12.86 Å at 99° (1.63 nm²) that is 22.5 Å high. The cell's sides and the held atoms' places were set beforehand, with our DFT code, another plane-wave PAW code.", "dft": "Plane-wave PAW DFT in VASP 6.6.1, with a cutoff of 500 eV, the Γ point alone, Gaussian smearing of 0.01 eV and a dipole correction. Each gas is one molecule in a box, at the same cutoff. The PAW datasets are VASP's F_GW_new, H_GW, N_GW_new, O_GW_new and Si, whose projectors are applied in real space on slabs. Structures were converged on r²SCAN+rVV10's own forces, to 0.03 eV/Å unless a doubt says otherwise, by our optimiser, in which a learned potential only chooses the next point. Each energy is then a single point from a fresh start, with its total moment held at a whole number. Where a closed shell on a slab had orbitals that polarise easily, or a narrow gap, a start with opposed moments was tried too, and a triplet if that won, if the gap was narrow or, in r²SCAN+rVV10, if one atom had filled and empty levels close together. A molecule with a small gap was tried at other total moments. Other methods began from r²SCAN+rVV10's moments, and on a slab kept an open shell's total. The lowest state is given, and that search can miss a lower one. The values in HSE06-D3(BJ), rev-vdW-DF2 and RPBE are such single points on r²SCAN+rVV10's structures, and not those methods' own minima or saddles. RPBE has no dispersion term, so can put a state that dispersion binds, as it does a large adsorbed molecule, far too high. The values on a finer k-mesh are single points on the same structures. Short launches in RPBE start each run, seed its spins, and print the charges of r²SCAN+rVV10's orbitals, which they then hold still. Their energies and forces, of which VASP can warn, aren't used. HSE06's exact exchange is on VASP's coarser grid (PRECFOCK = Fast), which by an estimate puts about 1% of such cases off by 0.02 to 0.05 eV, or over 10% of a small value.", "search": "Paths were searched with the potential PET-MAD (PET-MAD-S 1.6, learned from r²SCAN without spin), with D3(BJ) added. From 1 choice of reacting atoms it relaxed 128 poses with the bonds half made, tried to climb from 26 of them to saddles, and drove the bonds from 42 other starts, and found 0 paths. One of the lowest paths was then tried in DFT. Each saddle has a negative curvature in DFT, and was followed down on both sides. A lower path, or another reaction altogether, may exist. Any barrier between the gas and the path's start wasn't searched for in DFT. Beside those counts, a second search from 38 new starts, with another learned potential, offered DFT one further path. The path that is given came from it. Paths that begin after some other reaction were refused. The lowest product was also sought by a second search, from new starts. Products with no other broken bond were also sought from every side of the bond. In a further try DFT led the etchant to the bond along 4 open lines, which PET-MAD had helped to choose. On a line, one of the etchant's atoms was held near points 0.2 Å apart while the rest relaxed roughly, and was then let go. Saddles were sought freely from the humps of any line that ended as asked. Of 4 starts, none gave the step's new bonds with no other change, and none took the etchant to another atom or bond.", "clusters": "A value “on a cluster” is the slab's in HSE06-D3(BJ), plus the named method's less HSE06-D3(BJ)'s on H8FN2OSi2, which is cut from each structure around the reacting atoms, with H on its 5 cut bonds. A gas is its own cluster. Those runs are PySCF's, all-electron and scalar-relativistic (X2C), with density fitting and no counterpoise correction. The functionals are in x2c-TZVPPall with added diffuse functions, and the VV10 and rVV10 terms are evaluated on densities that were converged without them. CCSD(T) is on restricted Hartree–Fock orbitals in x2c-TZVPPall, with a frozen core, and without the empty natural orbitals that MP2 and HSE06 hardly fill. MP2 adds those orbitals and the step to x2c-QZVPPall with diffuse functions, without extrapolating. Whatever the cluster leaves out, such as most of a molecule's binding by dispersion, stays the hybrid's. As a test of the cut, the change from r²SCAN+rVV10 to HSE06-D3(BJ) in the barrier differs by 0.02 eV between cluster and slab, or 1% of that value. In six steps of deposition, ωB97M-V's values on a cluster lay a mean 0.07 eV (6%) from its values on the whole slab in our DFT code, mostly binding more, and 0.19 eV (25%) for one adsorption.", "zero_point_terms": "They are harmonic, from the vibrations of 9 atoms at and around the reacting bonds, with all the others held. DFT's are from central differences of 0.03 Å, which soften the turning of an X–H, so that a free H₂'s or HF's reads up to about 200i cm⁻¹. "}, "known_errors": ["For five abstractions of H from silanes and germane by H or Br atoms in the gas, whose measured activation energies are 0.03 to 0.22 eV, r²SCAN+rVV10 and HSE06-D3(BJ) gave no barrier, and CCSD(T) on r²SCAN+rVV10's paths was 67% too low, so all missed our mark. The highest step of one atom's removal didn't predict the measured activation energies of eight whole etches of Si and SiO₂, and missed our mark. Three of those, all by halogens or their atoms, had a stage for which no path to a stable product was found, and the other five were off by 0.8 eV on average (about 80%). These checks, and any counts of repeated searches, are from calculations in our DFT code, another code. The quickest 26 of 28 steps that were searched afresh in both codes had the same sort of outcome, though in one a search found only a part of the path. Their r²SCAN+rVV10 barriers and other energies differed by a mean 0.018 eV (under 2%), and by at most 0.05 eV but for two reaction energies (0.13 and 0.28 eV), whose searches probably found different products. The other 2 weren't compared.", "In a random 44 steps with a whole barrier, a harder search from another seed moved that by a mean 0.04 eV (3%), and lowered no highest saddle by over 0.05 eV, but in two it found only a barrier 0.3 or 0.5 eV (5 or 48%) higher. Of eight with a partial or stray path, it lowered one by 1.05 eV (75% of those barriers' mean). Of 11 with no barrier, it gave a saddle in one. ", "Energies are electronic ones, extrapolated to no smearing, with no zero-point, thermal or entropy terms and no spin–orbit coupling. They hold for this slab and coverage, and the slab's size wasn't varied for this case.", "A radical's barrier depends on the side from which it comes, and even a harder search can miss the best side. "], "doubts": ["Semilocal DFT spreads an unpaired electron too widely, which usually lowers a radical's barriers, and can remove them.", "Some of these results are doubtful; see the notes after them."], "reacting_bonds": {"mechanism_searched": "The radical binds to the reacting Si atom, and the bond parts. An attack on the bond's other atom is another step.", "site_and_mechanism": "directly", "bonds_to_form": ["Si81–H114"], "bonds_to_break": ["Si81–O57"]}, "outcome": "Two saddles were found on the path.", "values": [{"quantity": "barrier", "definition": "The energy of saddle 2 less that of intermediate 2. It's the path's largest rise from a minimum to a later saddle.", "eV": {"r²SCAN+rVV10": 2.17, "CCSD(T) on a cluster": 2.36, "HSE06-D3(BJ)": 2.26, "rev-vdW-DF2": 1.98, "RPBE": 1.87, "ωB97M-V on a cluster": 2.23, "r²SCAN+rVV10 on a finer k-mesh": 2.17}, "agreement": "The slab's 3 methods with dispersion span 0.28 eV, or 13% of r²SCAN+rVV10's value.", "zero_point_term_to_add_eV": {"r²SCAN+rVV10": 0.13}}, {"quantity": "saddle's energy from the gas", "definition": "The energy of saddle 2 less that of the reactants apart. It's negative where the saddle lies below the gas's level.", "eV": {"r²SCAN+rVV10": 2.06, "CCSD(T) on a cluster": 2.32, "HSE06-D3(BJ)": 2.2, "rev-vdW-DF2": 1.89, "RPBE": 1.92, "ωB97M-V on a cluster": 2.22, "r²SCAN+rVV10 on a finer k-mesh": 2.06}, "agreement": "The slab's 3 methods with dispersion agree on the sign, and span 0.31 eV, or 15% of r²SCAN+rVV10's value. RPBE, without dispersion, has the same sign as r²SCAN+rVV10.", "zero_point_term_to_add_eV": {"r²SCAN+rVV10": 0.16}}, {"quantity": "reverse barrier", "definition": "The energy of saddle 2 less that of the path's end. It's the largest such rise on the way back from the path's end, as far as a minimum that is bonded as the path's start is.", "eV": {"r²SCAN+rVV10": 0.07, "CCSD(T) on a cluster": 0.03, "HSE06-D3(BJ)": 0.04, "rev-vdW-DF2": 0.05, "RPBE": 0.01, "ωB97M-V on a cluster": 0.04, "r²SCAN+rVV10 on a finer k-mesh": 0.07}, "agreement": "The slab's 3 methods with dispersion span 0.03 eV.", "zero_point_term_to_add_eV": {"r²SCAN+rVV10": -0.01}}, {"quantity": "largest rise", "definition": "Each method's own largest rise from one state to a later one, between the reactants and the products, among the states that it calculated. In r²SCAN+rVV10 it's from intermediate 2 to saddle 2.", "eV": {"r²SCAN+rVV10": 2.17, "CCSD(T) on a cluster": 2.36, "HSE06-D3(BJ)": 2.26, "rev-vdW-DF2": 1.98, "RPBE": 1.92, "ωB97M-V on a cluster": 2.23, "r²SCAN+rVV10 on a finer k-mesh": 2.17}, "agreement": "The slab's 3 methods with dispersion span 0.28 eV, or 13% of r²SCAN+rVV10's value.", "zero_point_term_to_add_eV": {"r²SCAN+rVV10": 0.13}}, {"quantity": "adsorption energy", "definition": "The energy of intermediate 2 less that of the reactants apart. It's negative where the gas binds, before it reacts. Only places near the reacting sites were searched.", "eV": {"r²SCAN+rVV10": -0.11, "CCSD(T) on a cluster": -0.04, "HSE06-D3(BJ)": -0.05, "rev-vdW-DF2": -0.09, "RPBE": 0.04, "ωB97M-V on a cluster": -0.01, "r²SCAN+rVV10 on a finer k-mesh": -0.11}, "agreement": "The slab's 3 methods with dispersion agree on the sign, and span 0.06 eV, or 55% of r²SCAN+rVV10's value. RPBE, without dispersion, has the opposite sign to r²SCAN+rVV10.", "zero_point_term_to_add_eV": {"r²SCAN+rVV10": 0.03}}, {"quantity": "reaction energy", "definition": "The energy of the path's end less that of the reactants apart. It's negative where the step releases energy. The product is the minimum in which this path ends, and may not be the lowest.", "eV": {"r²SCAN+rVV10": 1.99, "CCSD(T) on a cluster": 2.29, "HSE06-D3(BJ)": 2.17, "rev-vdW-DF2": 1.84, "RPBE": 1.91, "ωB97M-V on a cluster": 2.19, "r²SCAN+rVV10 on a finer k-mesh": 1.99}, "agreement": "The slab's 3 methods with dispersion agree on the sign, and span 0.33 eV, or 17% of r²SCAN+rVV10's value. RPBE, without dispersion, has the same sign as r²SCAN+rVV10.", "zero_point_term_to_add_eV": {"r²SCAN+rVV10": 0.17}}], "rate_constants": {"about": "log₁₀ of rates in s⁻¹ over one saddle at one site, by harmonic transition-state theory. Each takes its method's energies, and r²SCAN+rVV10's quantum vibrations of the atoms that the zero-point terms cover, with those under 50 cm⁻¹ raised to that. The spread is that of the methods with dispersion. It isn't the whole error, since tunnelling, other paths, anharmonic motion and the other atoms' entropy are left out. None is given where a barrier is too low for the theory, or from a molecule that the method binds by under 3kT. They haven't been checked against measurements, and aren't rates of growth or etching.", "tables": [{"of": "From the gas over saddle 2. It's for a free site and an ideal gas at 1 Torr, and holds while adsorbed molecules mostly desorb again. None is given where they would mostly fill the site.", "rates": [{"celsius": 25, "log10_per_second": {"r²SCAN+rVV10": -32.0, "CCSD(T) on a cluster": -36.5, "HSE06-D3(BJ)": -34.5, "rev-vdW-DF2": -29.2, "RPBE": -29.6, "ωB97M-V on a cluster": -34.8}, "spread_in_decades": 7.3}, {"celsius": 250, "log10_per_second": {"r²SCAN+rVV10": -16.1, "CCSD(T) on a cluster": -18.7, "HSE06-D3(BJ)": -17.5, "rev-vdW-DF2": -14.5, "RPBE": -14.8, "ωB97M-V on a cluster": -17.7}, "spread_in_decades": 4.2}, {"celsius": 600, "log10_per_second": {"r²SCAN+rVV10": -7.7, "CCSD(T) on a cluster": -9.3, "HSE06-D3(BJ)": -8.6, "rev-vdW-DF2": -6.8, "RPBE": -6.9, "ωB97M-V on a cluster": -8.7}, "spread_in_decades": 2.5}]}, {"of": "Backwards from the path's end over saddle 2.", "rates": [{"celsius": 25, "log10_per_second": {"r²SCAN+rVV10": 11.5, "CCSD(T) on a cluster": null, "HSE06-D3(BJ)": null, "rev-vdW-DF2": 11.8, "RPBE": null, "ωB97M-V on a cluster": null}}, {"celsius": 250, "log10_per_second": {"r²SCAN+rVV10": 12.0, "CCSD(T) on a cluster": null, "HSE06-D3(BJ)": null, "rev-vdW-DF2": null, "RPBE": null, "ωB97M-V on a cluster": null}}, {"celsius": 600, "log10_per_second": {"r²SCAN+rVV10": 12.2, "CCSD(T) on a cluster": null, "HSE06-D3(BJ)": null, "rev-vdW-DF2": 12.4, "RPBE": null, "ωB97M-V on a cluster": null}}]}]}, "notes": ["Where two minima follow each other on the path, the saddle between them wasn't located. They can differ in conformation or in bonding.", "A separate search over sites and conformers found no product of this equation alone that lies more than 0.05 eV below this path's."], "states": {"about": "All of these are r²SCAN+rVV10's, unless a key names another method. An atom's number is its place in the cell, and a bonded neighbour is any atom within about 1.3 times the sum of the covalent radii, which at a saddle can be a mere contact. Energies count from the surface before the step, with any arriving gas far away. An imaginary wavenumber is from DFT's curvature along a direction that the optimiser's model gave, so its size is roughly a lower limit. Stiff vibrations are the harmonic ones above 1300 cm⁻¹, of the atoms around the reacting bonds alone. An atom's moment is that within its Voronoi cell. A slab's gap and edges are those of the whole thin slab at its k-points, surface states and underside included, so they aren't the material's own. The dipole is the whole cell's, and is positive where its positive end is on top. Bader's charges are from VASP's smooth valence density, in basins that critic2 found, and in tests lay up to 0.23 e from those of our DFT code (about 6% of Si's, and 10% of H's). ", "in_order": [{"state": "the surface before the step", "is": "a minimum", "lengths_Å": {"Si81–O57": 1.62}, "stiff_vibrations_per_cm": [3494, 3522], "bonded_neighbours_Å": {"O57": "Si53 1.62, Si81 1.62", "Si81": "F113 1.60, O57 1.62, N78 1.70, N85 1.70"}, "bader_charges_e": {"O57": -1.63, "Si81": 3.19}, "gap_eV": {"r²SCAN+rVV10": 5.85, "HSE06-D3(BJ)": 6.77}, "band_edges_from_the_vacuum_eV": {"r²SCAN+rVV10": {"highest_filled": -7.32, "lowest_empty": -1.47}, "HSE06-D3(BJ)": {"highest_filled": -8.09, "lowest_empty": -1.32}}, "dipole_e_Å": 0.04, "angles_deg": {"Si81–O57–Si53": 135}}, {"state": "the arriving gas", "is": "an atom of H", "bonded_neighbours_Å": {"H114": "none"}, "bader_charges_e": {"H114": 0.0}, "moments_muB": {"molecule": 1.0, "H114": 1.0}}, {"state": "the path's start", "is": "a minimum", "energy_eV": -0.09, "lengths_Å": {"Si81–H114": 3.27, "Si81–O57": 1.62}, "stiff_vibrations_per_cm": [3480, 3523], "bonded_neighbours_Å": {"O57": "Si53 1.62, Si81 1.62", "Si81": "F113 1.60, O57 1.62, N78 1.70, N85 1.70", "H114": "none"}, "bader_charges_e": {"O57": -1.63, "Si81": 3.19, "H114": -0.01}, "moments_muB": {"cell": 1.0, "H114": 0.92}, "gap_eV": {"r²SCAN+rVV10": 3.98, "HSE06-D3(BJ)": 5.73}, "dipole_e_Å": 0.05}, {"state": "saddle 1", "is": "a saddle", "energy_eV": 1.15, "lengths_Å": {"Si81–H114": 1.51, "Si81–O57": 1.67}, "angles_deg": {"O57–Si81–H114": 130}, "stiff_vibrations_per_cm": [2024, 3403, 3499], "bonded_neighbours_Å": {"O57": "Si53 1.60, Si81 1.67", "Si81": "H114 1.51, F113 1.66, O57 1.67, N78 1.72, N85 1.96", "H114": "Si81 1.51"}, "bader_charges_e": {"O57": -1.58, "Si81": 3.1, "H114": -0.61}, "moments_muB": {"cell": 1.0, "N85": 0.75}, "gap_eV": {"r²SCAN+rVV10": 1.27, "HSE06-D3(BJ)": 2.35}, "dipole_e_Å": -0.04}, {"state": "intermediate 1", "is": "a minimum", "energy_eV": 1.13, "lengths_Å": {"Si81–H114": 1.48, "Si81–O57": 1.66}}, {"state": "intermediate 2", "is": "a minimum", "energy_eV": -0.11, "lengths_Å": {"Si81–H114": 3.43, "Si81–O57": 1.62}, "stiff_vibrations_per_cm": [3482, 3521], "bonded_neighbours_Å": {"O57": "Si53 1.62, Si81 1.62", "Si81": "F113 1.60, O57 1.62, N78 1.69, N85 1.70", "H114": "none"}, "bader_charges_e": {"O57": -1.63, "Si81": 3.19, "H114": 0.0}, "moments_muB": {"cell": 1.0, "H114": 0.93}, "gap_eV": {"r²SCAN+rVV10": 4.17, "HSE06-D3(BJ)": 6.04}, "dipole_e_Å": 0.08}, {"state": "saddle 2", "is": "a saddle", "energy_eV": 2.06, "lengths_Å": {"Si81–H114": 1.48, "Si81–O57": 2.85}, "angles_deg": {"O57–Si81–H114": 165}, "stiff_vibrations_per_cm": [2241, 3440, 3479], "bonded_neighbours_Å": {"O57": "Si53 1.65", "Si81": "H114 1.48, F113 1.61, N78 1.70, N85 1.71", "H114": "Si81 1.48"}, "bader_charges_e": {"O57": -0.88, "Si81": 3.05, "H114": -0.67}, "moments_muB": {"cell": 1.0, "O57": 0.89}, "gap_eV": {"r²SCAN+rVV10": 0.9, "HSE06-D3(BJ)": 2.31}, "dipole_e_Å": 0.06}, {"state": "the path's end", "is": "a minimum", "energy_eV": 1.99, "lengths_Å": {"Si81–H114": 1.48, "Si81–O57": 2.77}, "stiff_vibrations_per_cm": [2247, 3440, 3475], "bonded_neighbours_Å": {"O57": "Si53 1.65", "Si81": "H114 1.48, F113 1.62, N78 1.70, N85 1.70", "H114": "Si81 1.48"}, "bader_charges_e": {"O57": -0.89, "Si81": 3.05, "H114": -0.67}, "moments_muB": {"cell": 1.0, "O57": 0.86}, "gap_eV": {"r²SCAN+rVV10": 1.41, "HSE06-D3(BJ)": 2.76}, "dipole_e_Å": 0.12}]}, "structures": {"about": "Positions in Å of the reacting groups and the atoms that hold them, with the vacuum along +z. The minima and saddles are r²SCAN+rVV10's. The slab is periodic in its plane, so two bonded atoms may be printed a cell apart.", "the path's start": "Si53 6.27 9.91 11.30; O57 5.21 11.08 11.67; N78 3.79 13.22 12.48; Si81 5.13 12.24 12.80; N85 6.53 13.19 12.97; F113 4.95 11.51 14.21; H114 5.28 14.99 14.56", "saddle 1": "Si53 6.35 9.85 11.33; O57 5.32 10.95 11.86; N78 3.90 13.27 12.49; Si81 4.89 11.99 13.09; N85 6.63 12.82 12.76; F113 3.68 11.01 13.66; H114 5.43 12.12 14.49", "saddle 2": "Si53 6.29 9.88 11.26; O57 5.11 11.03 11.31; N78 3.79 13.49 12.55; Si81 4.96 12.78 13.56; N85 6.55 13.04 13.00; F113 4.68 11.21 13.81; H114 4.82 13.34 14.92", "the path's end": "Si53 6.30 9.94 11.27; O57 5.28 11.23 11.21; N78 3.80 13.52 12.52; Si81 4.95 12.75 13.50; N85 6.52 13.27 13.10; F113 4.71 11.14 13.46; H114 4.76 13.02 14.94"}, "notes_on_the_results": {"doubts": ["At saddle 2 none of the step's own bonds is clearly forming or breaking: each is either well beyond a bond's length or little changed by the unstable mode, in which F113 moves most. So it's either a very loose saddle or that of another motion on the way, such as a group's turning. Values that rest on it are this path's, and a better path may lie lower."]}, "run_times": ["relaxations with the learned potential PET-MAD and D3(BJ) (113 atoms): 74 s on 8 vCPUs (Intel Xeon).", "search for the step's paths with the learned potential PET-MAD and D3(BJ) (114 atoms): 5,255 s on 16 vCPUs (AMD EPYC).", "starts for a second search with the learned potential PET-MAD and D3(BJ) (114 atoms): 388 s on 8 vCPUs (AMD EPYC).", "searches for saddles and their ends with a learned potential, and not DFT (114 atoms): 96 s on one shared H100.", "single points on a second search's paths with the learned potential PET-MAD and D3(BJ) (114 atoms): 94 s on 4 vCPUs (AMD EPYC).", "search for the lowest product with the learned potential PET-MAD and D3(BJ) (114 atoms): 295 s on 16 vCPUs (AMD EPYC).", "first guesses at the step's saddles with the learned potential PET-MAD and D3(BJ) (114 atoms): 426 s on 16 vCPUs (AMD EPYC).", "relaxations with a learned potential, and not DFT (114 atoms): 54 s on one shared H100.", "checks of the proposed structures with the learned potential PET-MAD and D3(BJ) (114 atoms): 34 s on 8 vCPUs (AMD EPYC).", "search for open lines to the bond with the learned potential PET-MAD and D3(BJ) (114 atoms): 406 s on 16 vCPUs (AMD EPYC).", "search for an intact product with the learned potential PET-MAD and D3(BJ) (114 atoms): 506 s on 16 vCPUs (AMD EPYC).", "single points of a molecule or a capped cluster in HSE06-D3(BJ), ωB97M-V, r²SCAN+rVV10, in a triple-zeta basis, in PySCF, 7 runs (1 to 14 atoms): 7 to 297 s each on 8 vCPUs (AMD EPYC, Intel Xeon).", "CCSD(T) of a molecule or a capped cluster in a triple-zeta basis, with MP2 in a quadruple-zeta one, in PySCF, 2 runs (1 to 13 atoms): 4 to 129 s each on 8 vCPUs (AMD EPYC).", "CCSD(T) of a molecule or a capped cluster in a triple-zeta basis, with MP2 in a quadruple-zeta one, in PySCF, 5 runs (14 atoms): 532 to 790 s each on 16 vCPUs (AMD EPYC, Intel Xeon)."]}